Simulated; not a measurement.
{"formula": "Cr2MnCo", "space_group": "Pmmm", "property": "Bader charges", "method": {"name": "r²SCAN, with Bader's analysis of the density", "program": "our DFT code", "known_error": "In our tests on over 100 crystals, our DFT code's and VASP's mean charges of an element differed by 0.01 e in the median, and by about 0.3 e at most, in perchlorates, where our DFT code's match a calculation with all the electrons."}, "notes": ["Sites are numbered by element in the order of the structure's list, and are given only where an element's atoms differ by 0.05 e or more.", "A Bader charge is not an oxidation state: in a salt it's usually smaller, and in an alloy it also counts how the atoms share the space.", "Our own script averages the atoms' charges, and gives any maximum of the density on a bond between two like atoms of a non-metal or metalloid to those atoms.", "Electrons between the atoms, as in an electride, count as an atom's unless the density has a maximum there.", "The remaining notes are on the crystal's structure and ground state.", "r²SCAN puts the magnetic metals Cr, Fe and Co too low in energy beside many of their compounds, so one that has been made can seem unstable, most of all where that element is among its competing phases.", "r²SCAN can give a metal moments that are too large, or that the real one lacks, and can choose the wrong order.", "r²SCAN's large moments on Cr made several metals' volumes over 5% too large in our tests."], "structure": {"cell": {"a": 2.958, "b": 4.056, "c": 4.12}, "sites": [["Cr", "1a", 0, 0, 0], ["Cr", "1f", 0.5, 0.5, 0], ["Mn", "1d", 0.5, 0, 0.5], ["Co", "1g", 0, 0.5, 0.5]], "relaxed_in": "r²SCAN", "starting_structure": "a calculated one from the Alexandria database"}, "values": {"mean_charges_e": {"Cr": 0.24, "Mn": 0.18, "Co": -0.66}, "charges_of_unlike_sites_e": {"Cr1": 0.13, "Cr2": 0.35}, "mean_basin_volumes_Å3": {"Cr": 11.9, "Mn": 11.9, "Co": 13.6}}, "ground_state": {"method": "r²SCAN", "program": "our DFT code", "energy_above_hull_meV_per_atom": 83, "magnetic_order": "ferrimagnetic"}, "run_times": {"this_property": ["Our DFT code, r²SCAN single point with Bader charges (4 atoms, 4,224 k-points, spin-polarised): 23 s on 16 vCPUs (AMD EPYC)."]}}